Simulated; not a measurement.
{"formula": "FeI2Cl2", "space_group": "Cmmm", "property": "relaxed structure and formation energy", "method": {"name": "r²SCAN+U+rVV10 (U = 2.5 eV on Fe)", "program": "dft", "known_error": "On oxides and halides with a U in our tests, it missed measured formation enthalpies by 0.03 eV per atom and volumes by 2% on average. Its competing phases and elements may have used any of our builds. Put on one zero, their energies agreed within 0.13 meV per atom in nine of ten, but about one magnetic run in fifty ended in another state."}, "notes": ["A learned potential took the relaxation's first steps, and DFT finished it. No distortion of lower symmetry was looked for, except any that an order of spins or orbitals brings, so the crystal may be unstable against one.", "The values with spin–orbit coupling rest on a further run, with no atom moved and the spins started along c. All the others leave it out.", "The hull is built from a list of measured and predicted phases of these elements, in the same method. Most of those were relaxed by a learned potential and then loosely by DFT, which in a few left the potential's cell as it was.", "The energies of the metals with a U, and of O₂, F₂ and Cl₂, each have a shift that is fitted to measured formation enthalpies.", "The states at the Fermi level are averaged over about 0.1 eV.", "The formation energy is relative to Fe's fitted energy, solid I₂ and Cl₂'s fitted energy.", "Our list of phases has no other structure of this formula, so none was compared.", "r²SCAN+U+rVV10 can choose the wrong magnetic order, or give one to a crystal that really has none."], "caution": "Some of these results are doubtful; see the notes after them.", "values": {"formation_energy_eV_per_atom": -0.591, "energy_above_hull_meV_per_atom": 140, "band_gap_eV": 0.0, "states_at_fermi_level_per_eV_per_atom": 0.18, "unenhanced_sommerfeld_coefficient_mJ_per_K2_per_mol_of_atoms": 0.41, "density_g_per_cm3": 4.21, "volume_Å3_per_atom": 29.99, "magnetic_order": "antiferromagnetic", "kind_of_order_is_decided_in_this_method": true, "net_moment_μB_per_formula_unit": 0.0, "formation_energy_with_spin_orbit_eV_per_atom": -0.595, "band_gap_with_spin_orbit_eV": 0.0, "states_at_fermi_level_with_spin_orbit_per_eV_per_atom": 0.13, "dimensions_of_bonding": 1, "is_polar": false, "nearest_neighbours_Å": {"Fe–Cl": 2.34, "Fe–I": 2.91}, "neighbours": {"Fe": "4 Cl at 2.34 Å and 2 I at 2.91 Å [FeCl₄I₂ octahedron]", "I": "1 Fe at 2.91 Å and 2 I at 3.23 Å", "Cl": "2 Fe at 2.34 Å (87° apart)"}, "shortest_distances_of_other_pairs_Å": {"Fe–Fe": 3.23}, "lowest_mixture_of_other_formulas": [{"formula": "FeCl2", "space_group": "C2/m", "share_of_atoms": 0.6, "formation_energy_eV_per_atom": -1.217, "structure_is_from": "the Materials Project"}, {"formula": "I2", "share_of_atoms": 0.4}], "energy_above_that_mixture_meV_per_atom": 140}, "structure": {"cell": {"a": 9.225, "b": 10.053, "c": 3.233}, "sites": [["Fe", "2a", 0, 0, 0], ["I", "4i", 0, 0.289, 0], ["Cl", "4h", 0.1838, 0, 0.5]], "relaxed_in": "r²SCAN+U+rVV10 (U = 2.5 eV on Fe)", "before_relaxation": {"source": "a calculated one from the Alexandria database", "space_group": "C2/m", "cell": {"a": 9.394, "b": 11.998, "c": 3.222, "beta": 94.57}, "sites": [["Fe", "2a", 0, 0, 0], ["I", "4g", 0, 0.2424, 0], ["Cl", "4i", 0.1834, 0, 0.5425]]}}, "notes_on_the_results": {"notes": ["The crystal's relaxation moved far from the starting structure.", "The crystal's relaxation began in space group C2/m with 5 atoms in the primitive cell, and ended within 0.03 Å of the higher symmetry of space group Cmmm.", "Through its 2 I and 4 Cl, Fe shares edges with 2 Fe.", "The strongest bonds, judged by their lengths, form chains, and the shortest contact between those is I–Cl at 3.95 Å.", "Relaxing the crystal in its magnetic order failed or led to another order, so its structure is not its own minimum.", "Occupations of the d shells' natural orbitals, out of 1 for each spin, with U = 2.5 eV on Fe: Fe, majority 1.00 × 4, 0.99 and minority 0.52, 0.27, 0.16, 0.06 × 2.", "The electrons with a U may settle in several states, and this is the lowest that a search found in this cell.", "The crystal comes out as a metal with its U, which suits insulators: a U favours moments, and an order of charges or orbitals that would open a gap can be missed."]}, "run_times": {"relaxation_and_ground_state": ["The learned potential PET-OMat, first guess at the structure, which DFT may not use (5 atoms): 8 s on 4 vCPUs (AMD EPYC).", "r²SCAN+U+rVV10 single point, 17 runs: from 7 s (5 atoms, 48 k-points, spin-polarised) to 37 s (5 atoms, 64 k-points, spin-polarised) on 4 vCPUs, summing to 5.7 min.", "r²SCAN+U+rVV10 single point, 7 runs (spin-polarised, light settings): from 8 s (10 atoms, 56 k-points) to 38 s (20 atoms, 48 k-points) on 16 vCPUs (Intel Xeon), summing to 2.7 min.", "r²SCAN+U+rVV10 search for the lowest filling of the orbitals (5 atoms, 20 k-points, spin-polarised, light settings): 11 s on 4 vCPUs (AMD EPYC).", "r²SCAN+U+rVV10 search for the lowest filling of the orbitals (10 atoms, 15 k-points, spin-polarised, light settings): 34 s on 16 vCPUs (Intel Xeon).", "r²SCAN+U+rVV10 relaxation, 9 runs (spin-polarised): from 18 s (5 atoms, 576 k-points, 2 steps) to 4.1 min (20 atoms, 72 k-points, 12 steps) on 16 vCPUs (Intel Xeon), summing to 12 min.", "r²SCAN+U+rVV10 relaxation, 3 runs (10 atoms, spin-polarised): from 1.8 min (128 k-points, 2 steps) to 15 min (128 k-points, 17 steps) on 32 vCPUs (Intel Xeon), summing to 29 min.", "r²SCAN+U+rVV10 single point, 3 runs (10 atoms, spin-polarised): from 18 s (16 k-points, light settings) to 3.0 min (288 k-points) on 16 vCPUs (Intel Xeon), summing to 3.7 min.", "r²SCAN+U+rVV10 single point, 2 runs (10 atoms, 48 k-points, spin-polarised, light settings): 38 to 50 s each on 4 vCPUs (AMD EPYC).", "r²SCAN+U+rVV10 single point with band energies (10 atoms, 288 k-points, bands at 226 k-points, spin-polarised): 40 s on 16 vCPUs (Intel Xeon).", "r²SCAN+U+rVV10 single point with density of states (10 atoms, 72 k-points, 576-point k-mesh for the density of states, spin-polarised): 25 s on 16 vCPUs (Intel Xeon).", "r²SCAN+U+rVV10+SOC single point with density of states (10 atoms, 72 k-points, 576-point k-mesh for the density of states): 2.7 min on 16 vCPUs (Intel Xeon).", "Together these used 22 vCPU-hours."]}}